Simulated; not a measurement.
{"material": "A free film of polar orthorhombic (Pca2₁) HfO2 with (100) faces, 6 layers of cations thick, in a 1×2 cell, at its crystal's own lattice, bare, doped with 1 × (2 N for O and 1 O vacancy) in the cell", "series": ["A free film of HfO2, 6 layers of cations thick, with 4 in each, at its crystal's own lattice, doped with 1 × (2 N for O and 1 O vacancy) in the cell. What changes is the phase and its face.", "A free film of polar orthorhombic (Pca2₁) HfO2 with (100) faces, 6 layers of cations thick, in a 1×2 cell, at its crystal's own lattice, bare, doped with 1 × (a dopant's neutral group) in the cell. What changes is the dopant.", "A free film of a compound in the phase polar orthorhombic (Pca2₁) with (100) faces, 6 layers of cations thick, in a 1×2 cell, at its crystal's own lattice, bare, doped with 1 × (2 N for O and 1 O vacancy) in the cell. What changes is the compound."], "method": "Plane-wave PAW DFT in VASP 6.6.1, with static nuclei and a 600 eV cutoff, on a neutral periodic film of Hf24O45N2 with 14 Å of vacuum and a dipole correction. It was cut from the crystal's r²SCAN+rVV10 structure (indexed on a cell of 5.225, 5.015 and 5.038 Å at 90.0°, 90.0° and 90.0°), with a face of 5.015 × 10.076 Å at 90.0°. Energies are on a 2×1 k-mesh that is shifted off Γ. Levels are on a 2×1 one with Γ, which can miss a band's edge, and so are HSE06's energies, as differences from r²SCAN+rVV10's. One-shot HSE06 is HSE06's energy and levels on r²SCAN+rVV10's orbitals, without self-consistency. There is no vibrational energy, substrate or electrode. The cell has 24 cation sites, 4 in each layer, so the dopants aren't dilute. At each depth the learned potential PET-MAD, with an electrostatic term of ours, searched their sites and surroundings, from the undoped film's r²SCAN+rVV10 structure. The dopants stay in the named layers of cations, or for an anion beside them, and anything that only balances their charge may lie about a layer further. The middle is only 2 layers under a face's, so it isn't the bulk. It is both central layers, which dopants may share, so the sign of the vacuum's step there can depend on which the search took. r²SCAN+rVV10 relaxed the lowest few, with every atom free and steps from PET-MAD, and the other functionals' values are single points on the lowest that keeps the phase, or failing that the lowest. For the solution energy the undoped film takes up 2 NH3 and gives off 3 H2O, with molecules as free ones at 0 K. By our own mark, a doped film keeps its phase if the bonds of the half of its cations that lie furthest from the dopants are, as vectors, within 0.16 Å of the undoped film's on average.", "known_errors": ["r²SCAN+rVV10's segregation energies, against 4 estimated from annealed surfaces (Y in ZrO2 and Al2O3, Ca in MgO and Mg in Al2O3): 143% off on average (our mark is 50%), and 3 are too large in size; 4 of 4 have the right sign. This missed our marks. Their trends across dopants, and the solution energies, are unchecked.", "The crystals' ionisation energies in HSE06, one-shot or self-consistent, against 9 from photoemission on oxides and GaN: 7% off on average (our mark is 10%), and 3 are too large in size; the changes between them are 71% off (mark 50%), and 24 of 27 go the right way. This missed our marks.", "A search with twice the effort, from another seed, found a lower form, by over 0.05 eV a cell, in 3 of 35 of the dopants' depths that keep their phase. The largest gain was 1.05 eV a cell, or 70% of their mean solution energy.", "In PBEsol, Quantum ESPRESSO's energies for each area differ from VASP's by 1.1% on average, in 82 of our bare films.", "On average over the 348 of our bare HfO2 films that had both, one-shot HSE06 differs from self-consistent HSE06 by 0.3% in the energy for each area, +0.05 eV (+0.6%) in the ionisation energy and +0.13 eV (+2.5%) in the gap.", "Another code, our DFT code, with its own PAW files, puts the polar, antipolar and tetragonal crystals' r²SCAN+rVV10 energies over the monoclinic's within 2.1 meV per cation of VASP's, and within 3.5%.", "A dopant's own empty level may be further off. One-shot gaps are wider than self-consistent ones by 10% in TiO2, 32% in CeO2, and within 5% of them in our other compounds that had both.", "A doped film often has several nearly tied forms, and which is lowest can change the vacuum's step by 1 eV, or as much as its whole size."], "doubts": ["Some of these results are doubtful; see the notes after them."], "thickness_at_the_crystal's_density_nm": 1.57, "segregation_energy_eV_per_N": {"about": "The film's energy with the dopants there, over that with them in its middle.", "in the top layer": {"r²SCAN+rVV10": -0.497, "r²SCAN": -0.512, "PBEsol": -0.473, "LDA": -0.46, "one-shot HSE06": -0.561, "methods_agree_on_the_sign": "yes"}, "in the second layer": {"r²SCAN+rVV10": -0.27, "r²SCAN": -0.262, "PBEsol": -0.27, "LDA": -0.286, "one-shot HSE06": -0.314, "methods_agree_on_the_sign": "yes"}}, "about_the_edges": "Against the vacuum beside each face. The film's own edges are its last filled and first empty levels, wherever in the film they lie.", "the_undoped_film's_own_edges_eV": {"r²SCAN+rVV10": {"top": {"ionisation_energy": 7.66, "electron_affinity": 3.38}, "bottom": {"ionisation_energy": 7.66, "electron_affinity": 3.38}, "gap": 4.29}, "one-shot HSE06": {"top": {"ionisation_energy": 8.44, "electron_affinity": 2.91}, "bottom": {"ionisation_energy": 8.43, "electron_affinity": 2.9}, "gap": 5.53}}, "about_the_sites": "Coordinations are Hoppe's effective ones, with their weighted bond lengths, and charges are Bader's. A vacancy's place is the undoped film's O site that is left over when the others are paired with the doped film's anions. Those often move so that two or more sites share the vacancy, and another of them, a few Å away, could then as well have been given.", "with_the_dopants": {"in the top layer": {"search": "PET-MAD relaxed 1024 starts, of which 109 left the phase, and r²SCAN+rVV10 relaxed 4. Of PET-MAD's starts, 2 came from the forms that like dopants or hosts take. The others ended -0.44 (out of the phase), +0.00 and +0.00 eV from this one.", "r²SCAN+rVV10_change_in_the_bonds_far_from_them_A": 0.03, "that_change_in_each_layer_from_the_top_A": [0.65, 0.28, 0.11, 0.04, 0.02, 0.01], "solution_energy_eV_per_N": {"r²SCAN+rVV10": 2.992, "r²SCAN": 2.91, "PBEsol": 2.582, "LDA": 2.784, "one-shot HSE06": 2.586, "methods_agree_on_the_sign": "yes"}, "change_from_the_undoped_film_in_the_top's_vacuum_over_the_bottom's_eV": {"r²SCAN+rVV10": -0.26, "r²SCAN": -0.26, "PBEsol": -0.27, "LDA": -0.25}, "the_film's_own_edges_eV": {"r²SCAN+rVV10": {"top": {"ionisation_energy": 7.08, "electron_affinity": 3.1}, "bottom": {"ionisation_energy": 7.34, "electron_affinity": 3.37}, "gap": 3.98}, "one-shot HSE06": {"top": {"ionisation_energy": 7.69, "electron_affinity": 2.63}, "bottom": {"ionisation_energy": 7.95, "electron_affinity": 2.89}, "gap": 5.06}}, "r²SCAN+rVV10_sites": [{"what": "N", "depth_under_the_top_layer_A": 1.49, "as": "1 N on 4 cations at 2.13 Å, -1.66 e"}, {"what": "N", "depth_under_the_top_layer_A": 1.46, "distances_to_those_before_A": [4.86], "as": "1 N on 4 cations at 2.13 Å, -1.66 e"}, {"what": "O vacancy", "depth_under_the_top_layer_A": -0.84, "distances_to_those_before_A": [3.92, 4.23]}]}, "in the second layer": {"search": "PET-MAD relaxed 894 starts, of which 171 left the phase, and r²SCAN+rVV10 relaxed 4. The others ended +0.19 (out of the phase), +0.34 and +0.53 eV from this one.", "r²SCAN+rVV10_change_in_the_bonds_far_from_them_A": 0.05, "that_change_in_each_layer_from_the_top_A": [0.61, 0.49, 0.16, 0.05, 0.03, 0.01], "solution_energy_eV_per_N": {"r²SCAN+rVV10": 3.219, "r²SCAN": 3.16, "PBEsol": 2.784, "LDA": 2.957, "one-shot HSE06": 2.834, "methods_agree_on_the_sign": "yes"}, "change_from_the_undoped_film_in_the_top's_vacuum_over_the_bottom's_eV": {"r²SCAN+rVV10": 0.24, "r²SCAN": 0.24, "PBEsol": 0.21, "LDA": 0.21}, "the_film's_own_edges_eV": {"r²SCAN+rVV10": {"top": {"ionisation_energy": 7.48, "electron_affinity": 3.6}, "bottom": {"ionisation_energy": 7.24, "electron_affinity": 3.36}, "gap": 3.88}, "one-shot HSE06": {"top": {"ionisation_energy": 8.08, "electron_affinity": 3.13}, "bottom": {"ionisation_energy": 7.83, "electron_affinity": 2.88}, "gap": 4.95}}, "r²SCAN+rVV10_sites": [{"what": "N", "depth_under_the_top_layer_A": 1.51, "as": "1 N on 4 cations at 2.11 Å, -1.66 e"}, {"what": "N", "depth_under_the_top_layer_A": 3.92, "distances_to_those_before_A": [3.94], "as": "1 N on 4 cations at 2.12 Å, -1.72 e"}, {"what": "O vacancy", "depth_under_the_top_layer_A": 1.46, "distances_to_those_before_A": [3.18, 2.5]}]}, "in the middle": {"search": "PET-MAD relaxed 927 starts, of which 455 left the phase, and r²SCAN+rVV10 relaxed 4. Of PET-MAD's starts, 1 came from the forms that like dopants or hosts take. The others ended -0.35 (out of the phase), +0.00 and +0.07 eV from this one.", "r²SCAN+rVV10_change_in_the_bonds_far_from_them_A": 0.13, "that_change_in_each_layer_from_the_top_A": [0.01, 0.03, 0.1, 0.4, 0.41, 0.32], "solution_energy_eV_per_N": {"r²SCAN+rVV10": 3.488, "r²SCAN": 3.422, "PBEsol": 3.055, "LDA": 3.244, "one-shot HSE06": 3.148, "methods_agree_on_the_sign": "yes"}, "change_from_the_undoped_film_in_the_top's_vacuum_over_the_bottom's_eV": {"r²SCAN+rVV10": 0.16, "r²SCAN": 0.16, "PBEsol": 0.14, "LDA": 0.13}, "the_film's_own_edges_eV": {"r²SCAN+rVV10": {"top": {"ionisation_energy": 7.36, "electron_affinity": 3.63}, "bottom": {"ionisation_energy": 7.19, "electron_affinity": 3.47}, "gap": 3.72}, "one-shot HSE06": {"top": {"ionisation_energy": 7.95, "electron_affinity": 3.18}, "bottom": {"ionisation_energy": 7.78, "electron_affinity": 3.01}, "gap": 4.77}}, "r²SCAN+rVV10_sites": [{"what": "O vacancy", "depth_under_the_top_layer_A": 9.02}, {"what": "N", "depth_under_the_top_layer_A": 9.05, "distances_to_those_before_A": [3.78], "as": "1 N on 4 cations at 2.11 Å, -1.68 e"}, {"what": "N", "depth_under_the_top_layer_A": 6.29, "distances_to_those_before_A": [4.46, 2.77], "as": "1 N on 4 cations at 2.13 Å, -1.69 e"}]}}, "r²SCAN+rVV10_structure_with_the_dopants_in_the_top_layer": {"cell_A": [[5.015, 0.0, 0.0], [0.0, 10.076, 0.0], [0.0, 0.0, 29.4]], "fractional_positions": {"O": "0.5468 0.9370 0.7627; 0.4644 0.5316 0.7604; 0.0727 0.7945 0.7498; 0.4710 0.2379 0.7351; 0.9634 0.0465 0.7013; 0.9211 0.5457 0.6994; 0.5006 0.7469 0.6809; 0.9187 0.2961 0.6650; 0.9884 0.7733 0.6573; 0.0615 0.0347 0.6075; 0.4872 0.2397 0.6019; 0.0267 0.5393 0.6017; 0.5465 0.7423 0.5906; 0.5410 0.9952 0.5805; 0.5044 0.4923 0.5801; 0.0132 0.2783 0.5702; 0.0741 0.7984 0.5657; 0.9426 0.0447 0.5168; 0.9340 0.5470 0.5151; 0.4606 0.2498 0.5062; 0.4670 0.7484 0.5008; 0.4672 0.9988 0.4920; 0.4621 0.4997 0.4907; 0.9334 0.2987 0.4782; 0.9389 0.7955 0.4766; 0.0572 0.0474 0.4275; 0.0573 0.5462 0.4261; 0.5275 0.2487 0.4151; 0.5314 0.7497 0.4123; 0.5285 0.9985 0.4009; 0.5270 0.4986 0.4004; 0.0545 0.2948 0.3887; 0.0579 0.7957 0.3879; 0.9489 0.0392 0.3365; 0.9482 0.5384 0.3358; 0.4733 0.2479 0.3265; 0.4744 0.7479 0.3252; 0.4781 0.9963 0.3070; 0.4773 0.4967 0.3067; 0.9534 0.2818 0.2994; 0.9552 0.7810 0.2989; 0.0026 0.0112 0.2440; 0.0024 0.5107 0.2435; 0.4909 0.2439 0.2381; 0.4919 0.7443 0.2373", "Hf": "0.3236 0.0618 0.7300; 0.2436 0.6407 0.7201; 0.6523 0.4064 0.7199; 0.7793 0.8718 0.7140; 0.7584 0.1240 0.6382; 0.7184 0.6135 0.6375; 0.2920 0.8724 0.6263; 0.2154 0.3762 0.6256; 0.2642 0.1188 0.5499; 0.2609 0.6256 0.5456; 0.7297 0.3790 0.5363; 0.7417 0.8711 0.5360; 0.7350 0.1241 0.4591; 0.7308 0.6242 0.4562; 0.2583 0.3739 0.4470; 0.2658 0.8743 0.4468; 0.2585 0.1251 0.3684; 0.2584 0.6257 0.3670; 0.7357 0.3739 0.3573; 0.7352 0.8738 0.3571; 0.7395 0.1277 0.2756; 0.7389 0.6279 0.2749; 0.2537 0.3715 0.2694; 0.2559 0.8713 0.2692", "N": "0.4916 0.0037 0.6713; 0.4399 0.4848 0.6703"}}, "notes_on_the_results": {"doubts": ["The film with the dopants in the top layer is only metastable. Another, in which the bonds far from them change by 0.37 Å, lies 0.44 eV a cell lower in r²SCAN+rVV10. No barrier towards the lower film was calculated, so this one may only rest on a shoulder on the way there.", "PET-MAD hasn't shown that the film with the dopants in the second layer returns to its phase with the host's own atoms put back, so its values may include a lasting rearrangement of the host.", "The film with the dopants in the middle is only metastable. Another, in which the bonds far from them change by 0.36 Å, lies 0.35 eV a cell lower in r²SCAN+rVV10. No barrier towards the lower film was calculated, so this one may only rest on a shoulder on the way there.", "With the dopants in the middle, the bonds of a face's layer change by 0.32 Å, though the film passes our mark, so the values that count from it include that rearrangement.", "The undoped film may have such a lower form too, whether or not its own record has found one, so this doesn't show that the dopants cause it."]}, "run_times": ["a crystal's r²SCAN+rVV10 relaxation in VASP, with steps from PET-MAD (12 atoms): 430 s on 8 vCPUs (AMD EPYC).", "a search of the faces with the learned potential PET-MAD, 4 runs (36 to 72 atoms): 100 to 260 s each on 16 vCPUs (AMD EPYC, Intel Xeon).", "a film's r²SCAN+rVV10 relaxation in VASP, with steps from PET-MAD, 16 runs (36 to 72 atoms): 607 to 2,010 s each on 16 vCPUs (AMD EPYC, Intel Xeon).", "a search of the dopants' sites with the learned potential PET-MAD, 12 runs (71 atoms): 384 to 778 s each on 32 vCPUs (AMD EPYC, Intel Xeon).", "a search of the dopants' sites with the learned potential PET-MAD, 2 runs (71 atoms): 41 to 84 s each on 8 vCPUs (AMD EPYC, Intel Xeon).", "a film's single points in VASP, in r²SCAN+rVV10, r²SCAN, PBEsol and the LDA, with Bader's charges by critic2, 4 runs (71 to 72 atoms): 1,170 to 2,127 s each on 16 vCPUs (AMD EPYC, Intel Xeon).", "a film's one-shot HSE06 single point in VASP, after one in r²SCAN+rVV10, 4 runs (71 to 72 atoms): 717 to 1,115 s each on 16 vCPUs (AMD EPYC, Intel Xeon).", "a crystal's single points in VASP, in r²SCAN+rVV10, r²SCAN, PBEsol and the LDA, with Bader's charges by critic2 (24 atoms): 468 s on 8 vCPUs (AMD EPYC).", "a crystal's one-shot HSE06 single point in VASP, after one in r²SCAN+rVV10 (24 atoms): 284 s on 8 vCPUs (AMD EPYC).", "a molecule's r²SCAN+rVV10 relaxation in VASP, and its single points in the other functionals, 2 runs (3 to 4 atoms): 344 to 457 s each on 16 vCPUs (AMD EPYC, Intel Xeon)."]}